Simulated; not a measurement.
{"formula": "Y5Mg4Ru", "space_group": "P4/mmm", "property": "plasma frequency and Fermi velocity", "method": {"name": "r²SCAN", "program": "The DFT code and BoltzTraP2 26.3.1", "known_error": "In our tests on 28 metals, its plasma frequencies missed the measured ones by 13% in the median and were mostly too high, most of all in the magnets Fe and FeSn, at 1.7 and 2.6 times the measured."}, "notes": ["BoltzTraP2 interpolated the bands from 1410 irreducible k-points. The sums over the Fermi surface are at 300 K, without spin–orbit coupling. The plasma frequency is Drude's, unscreened. All electrons are taken to have one mean free path λ, which isn't calculated. Correlations that make electrons heavier are left out.", "These are the figures of the magnetic order that is given, and can change much with that order."], "caution": "The crystal's structure or ground state is in some doubt; see the notes after the results.", "values": {"plasma_frequency_eV": 3.13, "rms_fermi_velocity_1e5_m_per_s": 3.53, "resistivity_times_mean_free_path_1e-16_ohm_m2": 19.5, "lowest_plasma_frequency_eV": 3.11, "highest_plasma_frequency_eV": 3.15, "resistivity_times_mean_free_path_along_best_axis_1e-16_ohm_m2": 19.4, "resistivity_times_mean_free_path_along_worst_axis_1e-16_ohm_m2": 19.8, "spin_polarisation_of_current_percent": -7}, "structure": {"cell": {"a": 3.584, "c": 20.176}, "sites": [["Y", "1a", 0, 0, 0], ["Y", "2g", 0, 0, 0.2071], ["Y", "2g", 0, 0, 0.4209], ["Mg", "2h", 0.5, 0.5, 0.1035], ["Mg", "2h", 0.5, 0.5, 0.3109], ["Ru", "1d", 0.5, 0.5, 0.5]], "relaxed_in": "r²SCAN", "starting_structure": "a calculated one from the Alexandria database"}, "ground_state": {"method": "r²SCAN", "program": "dft", "energy_above_hull_meV_per_atom": 22, "magnetic_order": "ferromagnetic", "kind_of_order_is_decided_in_this_method": false}, "notes_on_the_results": {"notes": ["The plasma frequency is 3.11 eV in the ab plane and 3.15 along c, with a root mean square of 3.13.", "The resistivity times λ is 19.4 × 10⁻¹⁶ Ω m² in the ab plane and 19.8 along c, with a harmonic mean of 19.5.", "The mean plasma frequency is 2.14 eV for the majority spin and 2.28 eV for the minority spin, which add in squares. In these sums the two spins have 0.42 and 0.36 states per eV and atom, with root-mean-square velocities of 3.29 and 3.79 × 10⁵ m/s. With one relaxation time, the current's spin polarisation is 7%, in favour of the minority spin.", "The remaining notes are on the crystal's structure and ground state.", "The magnetic order is undecided, since the lowest states are too close to rank with confidence. DFT often gives a metal weak moments that the real one lacks, so this one's may not be real."]}, "run_times": {"this_property": ["r²SCAN single point with band energies, 10 runs (10 atoms, 392 k-points, spin-polarised): from 23 s (bands at 45 k-points) to 55 s (bands at 705 k-points) on 16 vCPUs (AMD EPYC), summing to 6.9 min.", "BoltzTraP2, band interpolation and Boltzmann transport, 5 runs (10 atoms): from 6 s (16 bands, 45 irreducible k-points) to 20 s (18 bands, 1,410 irreducible k-points) on 4 vCPUs (Intel Xeon), summing to 54 s.", "Together these used 1.9 vCPU-hours."]}}